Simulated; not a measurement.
{"formula": "Mg3WN4", "space_group": "Pmn2_1", "property": "effective masses", "method": {"name": "r²SCAN without spin–orbit coupling or phonons, as the bare bands' conductivity masses, averaged over each edge's carriers at 300 K", "program": "The DFT code and BoltzTraP2 26.3.1", "known_error": "We have no test on bands as narrow as its electrons', whose masses depend strongly on the functional, and whose real carriers often hop as small polarons, while in our tests the holes' masses of nine semiconductors were 13% off HSE06's."}, "notes": ["A carrier's mass is the harmonic mean over directions.", "The distance to the next band is the least at one k-point, among the states within 0.1 eV of the edge.", "Spin–orbit coupling on its heavy atoms can change the masses markedly.", "Coordinates of k are in the reciprocal axes of the conventional cell.", "The remaining notes are on the crystal's structure and ground state.", "The gap in r²SCAN is typically 20 to 30% too narrow, by our tests."], "caution": "Some of these results are doubtful; see the notes after them.", "values": {"electron_mass_mₑ": 3.7, "electron_masses_by_direction_mₑ": {"along a": 2.7, "along c": 3.8, "along b": 6.1}, "electron_density_of_states_mass_mₑ": 9.0, "effective_density_of_conduction_states_at_300_K_per_cm3": 6.8e+20, "conduction_bottom_at": "zone-boundary point k = (0.5, 0, 0.5)", "distance_to_the_next_conduction_band_eV": 0.0, "hole_mass_mₑ": 2.2, "hole_masses_by_direction_mₑ": {"along c": 1.7, "along a": 2.4, "along b": 2.9}, "hole_density_of_states_mass_mₑ": 4.3, "effective_density_of_valence_states_at_300_K_per_cm3": 2.3e+20, "valence_top_at": "near k = (0, 0, 0.38)", "distance_to_the_next_valence_band_eV": 0.0}, "structure": {"cell": {"a": 6.734, "b": 5.821, "c": 5.244}, "sites": [["Mg", "2a", 0, 0.1622, 0], ["Mg", "4b", 0.2477, 0.3312, 0.4994], ["W", "2a", 0, 0.8295, 0.4911], ["N", "2a", 0, 0.1361, 0.5978], ["N", "2a", 0, 0.8271, 0.1378], ["N", "4b", 0.2308, 0.6772, 0.5986]], "relaxed_in": "r²SCAN", "starting_structure": "a calculated one from the Open Quantum Materials Database"}, "ground_state": {"method": "r²SCAN", "program": "dft", "energy_above_hull_meV_per_atom": 0, "magnetic_order": "none"}, "notes_on_the_results": {"notes": ["Two bands meet at the conduction bottom.", "HSE06 puts the conduction bottom near k = (0, 0.23, 0), so the electrons' masses may differ from these.", "HSE06 puts the valence top at zone-boundary point k = (0, 0.5, 0), so the holes' masses may differ from these."]}, "run_times": {"this_property": ["r²SCAN single point with band energies, 2 runs (16 atoms, 48 k-points): 15 s (bands at 2 k-points) and 23 s (bands at 56 k-points) on 4 vCPUs.", "r²SCAN single point with band energies, 5 runs (16 atoms, 48 k-points): from 12 s (bands at 143 k-points) to 23 s (bands at 320 k-points) on 16 vCPUs (AMD EPYC), summing to 89 s.", "BoltzTraP2, band interpolation and Boltzmann transport (16 atoms, 10 bands, 681 irreducible k-points): 34 s on 4 vCPUs (AMD EPYC).", "Together these used 29 vCPU-minutes."]}}